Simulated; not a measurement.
{"formula": "Sr4Hf3O10", "space_group": "I4/mmm", "property": "Seebeck coefficient against doping and temperature", "of": {"carriers": "holes"}, "method": {"name": "Boltzmann equation at a constant relaxation time, on HSE06's bands with spin–orbit coupling, as our own script fitted them to its levels and r²SCAN's", "program": "The DFT code and BoltzTraP2 26.3.1", "known_error": "In our only tests with gaps over 1 eV in r²SCAN, on three oxides and TiCoSb, whose gaps reach 2.2 eV, it fell short of all 14 measured coefficients, typically by a third. Our checks add no k-points between the lines that a note describes, so a value can occasionally be off by several times what they show, above all where many bands cross near an edge, as in a supercell."}, "notes": ["Each mass is that of one parabolic band with as many holes and the same conductivity or Seebeck coefficient.", "The values without an axis are for grains of all orientations side by side.", "While one sign of carrier conducts, the coefficient depends on how the relaxation time changes with energy, and not on its length. The second set of values has scattering in proportion to the density of states, which in doped crystals missed measurements by more, nearly always falling short, and sometimes had the wrong sign.", "Doping only moves the Fermi level in the static crystal's bands, which is crude at 10²¹ per cm³. Phonon drag and polarons are left out, and whether the crystal can be so doped or so heated isn't calculated.", "The remaining notes are on the crystal's structure and ground state.", "The gap in r²SCAN is typically 20 to 30% too narrow, by our tests."], "caution": "Some of these results are doubtful; see the notes after them.", "values": {"net_doping_per_cm3": [1e+18, 1e+19, 1e+20, 1e+21], "seebeck_coefficient_microvolt_per_K": {"300 K": [635, 438, 251, 127], "600 K": [768, 570, 375, 196], "900 K": [828, 630, 432, 241]}, "seebeck_coefficient_with_scattering_by_density_of_states_microvolt_per_K": {"300 K": [555, 357, null, 57], "600 K": [680, 482, 288, 130], "900 K": [753, 554, 358, 177]}, "seebeck_coefficient_by_axis_microvolt_per_K": {"a": {"300 K": [658, 460, 274, 141], "600 K": [784, 585, 389, 204], "900 K": [836, 638, 440, 246]}, "c": {"300 K": [null, null, null, null], "600 K": [null, null, null, null], "900 K": [null, null, null, null]}}, "conductivity_over_relaxation_time_1e18_per_ohm_m_s": {"300 K": [0.012, 0.12, 1.1, 8.4], "600 K": [0.0088, 0.088, 0.86, 7.9], "900 K": [0.0076, 0.076, 0.75, 7.2]}, "conductivity_over_relaxation_time_by_axis_1e18_per_ohm_m_s": {"a": {"300 K": [0.01, 0.1, 0.99, 8.6], "600 K": [0.0088, 0.088, 0.87, 8.4], "900 K": [0.008, 0.08, 0.79, 7.7]}, "c": {"300 K": [null, null, null, null], "600 K": [null, null, null, null], "900 K": [null, null, null, null]}}, "fermi_level_below_the_valence_band_top_eV": {"300 K": [-0.13, -0.07, 0.0, 0.08], "600 K": [-0.33, -0.21, -0.09, 0.05], "900 K": [-0.55, -0.37, -0.19, 0.0]}, "conductivity_mass_in_electron_masses": {"300 K": [2.3, 2.3, 2.5, 3.3], "600 K": [3.2, 3.2, 3.3, 3.6], "900 K": [3.7, 3.7, 3.7, 3.9]}, "seebeck_mass_in_electron_masses": {"300 K": [3.0, 3.0, 3.2, 4.8], "600 K": [4.2, 4.2, 4.3, 4.6], "900 K": [4.4, 4.4, 4.5, 4.5]}, "highest_power_factor_over_relaxation_time_1e10_W_per_m_K2_s": {"300 K": 14, "600 K": 30, "900 K": 42}, "doping_at_that_power_factor_per_cm3": {"300 K": 1e+21, "600 K": 1e+21, "900 K": 1e+21}, "seebeck_coefficient_at_that_power_factor_microvolt_per_K": {"300 K": 127, "600 K": 196, "900 K": 241}, "gap_of_these_bands_eV": 5.27}, "structure": {"cell": {"a": 4.112, "c": 29.123}, "sites": [["Sr", "4e", 0, 0, 0.2957], ["Sr", "4e", 0, 0, 0.4303], ["Hf", "2a", 0, 0, 0], ["Hf", "4e", 0, 0, 0.1424], ["O", "4c", 0, 0.5, 0], ["O", "4e", 0, 0, 0.0708], ["O", "4e", 0, 0, 0.2132], ["O", "8g", 0, 0.5, 0.1409]], "relaxed_in": "r²SCAN", "starting_structure": "a calculated one from the Materials Cloud three-dimensional crystals database, as copied in the data set Massive Atomic Diversity"}, "ground_state": {"method": "r²SCAN", "program": "dft", "energy_above_hull_meV_per_atom": 30, "magnetic_order": "none"}, "notes_on_the_results": {"notes": ["The bands are r²SCAN's, corrected by a fit to HSE06's own levels at 36 k-points. Near the edges the fit misses a point that is left out of it by about 8 meV, on average.", "The bands have a gap of 5.27 eV, against a gap of 4.27 eV in r²SCAN with spin–orbit coupling.", "The sums count the calculated bands' states within 1.2 eV of the band edges, with BoltzTraP2's limit on the Fermi function's argument (fd._FD_XMAX) set to 60. For the second set, our script finds the mean squared velocity at each energy in bins of 0.005 meV, on up to eight randomly shifted k-meshes.", "BoltzTraP2 interpolated the bands from 158 k-points that symmetry leaves distinct, and misses further points near the edges by about 2 meV. The crystal's lattice planes lie up to 14.6 Å apart, so each k-point near a band edge was put on a line of 12 across the zone, at right angles to those planes. As a check, the sums were repeated with lines of half as many, and with a Fourier series that is smoother from one line to the next, each time with other random shifts. That changes the given tables of Seebeck coefficients and conductivities by 5% or less, with a coefficient's size taken as at least 86 μV/K and at most 500. Any that it changes by over 5%, or doesn't give, is null, as is an axis's coefficient wherever its conductivity is. So is any mass or power factor that rests on one, or itself changes by over 10%, or whose best doping isn't settled.", "The highest power factor is sought among the dopings of 10¹⁷ to 10²¹ per cm³ that give the coefficient the carriers' own sign, and leave the Fermi level within 0.5 eV of the gap. At 300, 600 and 900 K it is still rising at one of those limits.", "The remaining notes are on the crystal's structure and ground state.", "Another structure of this formula, one from the Materials Project in space group Cmce, lies 20 meV per atom below the crystal."]}, "run_times": {"this_property": ["r²SCAN+SOC single point with band energies, 7 runs (17 atoms, 49 k-points): from 31 s (bands at 4 k-points) to 2.1 min (bands at 54 k-points) on 16 vCPUs, summing to 9.1 min.", "Gaussian-process model of a hybrid's correction to the bands, 3 runs: 1 to 2 s each on 4 vCPUs (AMD EPYC), summing to 4 s.", "HSE06+SOC single point with band energies, 4 runs (17 atoms, 25 k-points, light settings): from 3.4 min (bands at 6 k-points) to 10 min (bands at 9 k-points) on 32 vCPUs (AMD EPYC), summing to 26 min.", "BoltzTraP2, band interpolation and Boltzmann transport, 3 runs (17 atoms, 21 bands): from 30 s (158 irreducible k-points) to 40 s (93 irreducible k-points) on 4 vCPUs (AMD EPYC), summing to 1.8 min.", "Together these used 16 vCPU-hours."]}}